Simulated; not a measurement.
{"formula": "NiRhAs", "space_group": "Pnma", "property": "relaxed structure and formation energy", "method": {"name": "r²SCAN", "program": "dft", "known_error": "On compounds other than oxides and halides in our tests, it missed measured formation enthalpies by 0.06 eV per atom and volumes by 1.6% on average. Its competing phases and elements may have used any of our builds. Put on one zero, their energies agreed within 0.13 meV per atom in nine of ten, but about one magnetic run in fifty ended in another state."}, "notes": ["A learned potential took the relaxation's first steps, and DFT finished it. No distortion of lower symmetry was looked for, except any that an order of spins or orbitals brings, so the crystal may be unstable against one.", "The hull is built from a list of measured and predicted phases of these elements, in the same method. Most of those were relaxed by a learned potential and then loosely by DFT, which in a few left the potential's cell as it was.", "In our tests the cohesive energies of 22 transition metals missed by 0.4 eV per atom on average, and a compound carries its elements' errors in proportion.", "The states at the Fermi level are averaged over about 0.1 eV.", "The formation energy is relative to ferromagnetic fcc Ni, fcc Rh and black As (not its usual form)."], "values": {"formation_energy_eV_per_atom": -0.396, "energy_above_hull_meV_per_atom": 32, "cohesive_energy_eV_per_atom": 4.72, "band_gap_eV": 0.0, "states_at_fermi_level_per_eV_per_atom": 0.26, "unenhanced_sommerfeld_coefficient_mJ_per_K2_per_mol_of_atoms": 0.62, "density_g_per_cm3": 10.03, "volume_Å3_per_atom": 13.05, "magnetic_order": "none", "dimensions_of_bonding": 3, "is_polar": false, "nearest_neighbours_Å": {"Ni–As": 2.28, "Rh–As": 2.45}, "neighbours": {"Ni": "4 As (1 at 2.28, 1 at 2.34 and 2 at 2.37 Å), 2 Ni at 2.58 Å and 6 Rh at 2.81 to 2.97 Å [NiAs₄ tetrahedron, angles 98 to 116°]", "Rh": "5 As (1 at 2.45, 2 at 2.59 and 2 at 2.64 Å), 6 Ni at 2.81 to 2.97 Å and 2 Rh at 2.97 Å", "As": "4 Ni (1 at 2.28, 1 at 2.34 and 2 at 2.37 Å) and 5 Rh (1 at 2.45, 2 at 2.59 and 2 at 2.64 Å)"}, "lowest_mixture_of_other_formulas": [{"formula": "Rh2As", "space_group": "Fm-3m", "share_of_atoms": 0.5, "formation_energy_eV_per_atom": -0.525, "structure_is_from": "the Materials Project"}, {"formula": "Ni12As5", "space_group": "I4/m", "share_of_atoms": 0.345, "formation_energy_eV_per_atom": -0.224, "structure_is_by_analogy": true}, {"formula": "Ni11As8", "space_group": "P4_12_12", "share_of_atoms": 0.154, "formation_energy_eV_per_atom": -0.309, "structure_is_from": "the Materials Project"}], "energy_above_that_mixture_meV_per_atom": -8}, "measured": ["Measured on RhNiAs (zaccariniite, Cu2Sb type, P4/nmm): density 10.09 g/cm³ (synthetic, directly measured).", "Measured on RhNiAs (zaccariniite, Cu2Sb type, P4/nmm): density 10.19 g/cm³ (calculated from X-ray cell).", "Measured on NiAsRh (P4/nmm): volume 12.93 Å³/atom (diffraction).", "Measured on NiAsRh (P4/nmm): volume 13.05 Å³/atom (diffraction)."], "structure": {"cell": {"a": 6.134, "b": 3.641, "c": 7.01}, "sites": [["Ni", "4c", 0.1307, 0.25, 0.0635], ["Rh", "4c", 0.0405, 0.25, 0.6634], ["As", "4c", 0.2566, 0.25, 0.37]], "relaxed_in": "r²SCAN", "before_relaxation": {"source": "a calculated one from the Alexandria database", "space_group": "Pnma", "cell": {"a": 6.122, "b": 3.711, "c": 7.105}, "sites": [["Ni", "4c", 0.1336, 0.25, 0.0618], ["Rh", "4c", 0.0382, 0.25, 0.6641], ["As", "4c", 0.2565, 0.25, 0.3698]]}}, "notes_on_the_results": {"notes": ["Through its 4 As, Ni shares edges with 2 Ni and 6 Rh, and corners with 8 Ni (Ni–As–Ni 100 to 130°) and 8 Rh. Through its 5 As, Rh shares edges with 6 Ni and 6 Rh, and corners with 8 Ni and 8 Rh (Rh–As–Rh 136 to 140°).", "The crystal lies 32 meV per atom above another structure of this formula, a measured one (COD 9015763) in space group P4/nmm. That structure has a formation energy of −0.427 eV per atom and 13.1 Å³ per atom, and is listed with 6 atoms in its primitive cell. On its own mesh of k-points, that structure's gap is zero in r²SCAN.", "No lower state came from starting with parallel spins.", "It has no gap, as the valence and conduction bands overlap, by at least 0.44 eV."]}, "run_times": {"relaxation_and_ground_state": ["The learned potential PET-OMat, first guess at the structure, which DFT may not use (12 atoms): 7 s on 4 vCPUs (AMD EPYC).", "r²SCAN single point, 4 runs (12 atoms): from 13 s (60 k-points, spin-polarised) to 26 s (224 k-points, spin-polarised, light settings) on 4 vCPUs (Intel Xeon), summing to 76 s.", "r²SCAN single point (12 atoms, 588 k-points): 5 s on 16 vCPUs (AMD EPYC).", "r²SCAN relaxation, 2 runs (12 atoms): 7 s (240 k-points, 7 steps) and 30 s (588 k-points, 5 steps) on 16 vCPUs.", "r²SCAN single point with band energies, 2 runs (12 atoms, 320 k-points): 13 s (bands at 255 k-points) and 40 s (bands at 765 k-points) on 16 vCPUs (Intel Xeon).", "r²SCAN single point with band energies, 2 runs (12 atoms, 320 k-points): 38 s (bands at 30 k-points) and 39 s (bands at 20 k-points) on 4 vCPUs (Intel Xeon).", "Together these used 36 vCPU-minutes."]}}